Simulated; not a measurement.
{"series": "Ions by the loss of I from MoOₙClI, in the gas", "what_changes": "the number of O ligands, n", "about": "These values are gathered from the members' own records, and the series may have further members that aren't given here. A pair of members is compared in the methods that have both. The methods disagree on it if two put it in opposite orders, each by more than any stated margin, and it's otherwise too close to tell if one is within that margin. Signs are counted likewise. A percentage is null where the mean size is within the margin. Agreement between methods doesn't show that they're right.", "quantities": [{"quantity": "the threshold at 0 K of dissociative attachment, with the electron on what is lost, in eV", "methods_and_checks": ["A threshold is the least energy that an electron has to bring for the parts at rest, with no barrier or resonance calculated, and a negative one means that the step gives out energy. Single points in PySCF, in a triple-zeta basis with diffuse functions (quadruple zeta for CCSD(T)), on ωB97X-D3(BJ) structures, with a shared spin–orbit shift and, unless the value is vertical, zero-point energy. A member may never have been made. Each ion has the lowest form that any start reached. Other isomers weren't searched for, and may lie lower. Thresholds of attachment aren't checked against measurements."], "members": [{"member": "e⁻ + MoClI → MoCl + I⁻", "ωB97M-V": -0.36, "PBE0-D3(BJ)": -0.31, "r²SCAN-D4": -0.32, "B2GP-PLYP-D3(BJ)": -0.16, "CCSD(T)": -0.31}, {"member": "e⁻ + MoOClI → MoOCl + I⁻", "ωB97M-V": 0.06, "PBE0-D3(BJ)": 0.13, "r²SCAN-D4": 0.12, "B2GP-PLYP-D3(BJ)": 0.31, "CCSD(T)": 0.09}, {"member": "e⁻ + MoO2ClI → MoO2Cl + I⁻", "ωB97M-V": -0.28, "PBE0-D3(BJ)": -0.07, "r²SCAN-D4": 0.02, "B2GP-PLYP-D3(BJ)": 0.24, "CCSD(T)": -0.09}], "agreement": {"margin": 0.05, "all methods": {"on_each_member's_sign": {"agree": 2, "disagree": 1}, "on_each_pair's_order": {"agree": 3, "disagree": 0}}, "PBE0-D3(BJ) against ωB97M-V": {"on_each_member's_sign": {"agree": 3, "disagree": 0}, "on_each_pair's_order": {"agree": 3, "disagree": 0}, "mean_difference": 0.11, "mean_absolute_difference_as_percent_of_the_mean_size": 47.1, "mean_absolute_difference_in_changes_between_members_as_percent_of_their_mean_size": 38.1}, "r²SCAN-D4 against ωB97M-V": {"on_each_member's_sign": {"agree": 2, "disagree": 0, "too_close_to_tell": 1}, "on_each_pair's_order": {"agree": 3, "disagree": 0}, "mean_difference": 0.133, "mean_absolute_difference_as_percent_of_the_mean_size": 57.1, "mean_absolute_difference_in_changes_between_members_as_percent_of_their_mean_size": 61.9}, "B2GP-PLYP-D3(BJ) against ωB97M-V": {"on_each_member's_sign": {"agree": 2, "disagree": 1}, "on_each_pair's_order": {"agree": 3, "disagree": 0}, "mean_difference": 0.323, "mean_absolute_difference_as_percent_of_the_mean_size": 138.6, "mean_absolute_difference_in_changes_between_members_as_percent_of_their_mean_size": 76.2}, "CCSD(T) against ωB97M-V": {"on_each_member's_sign": {"agree": 3, "disagree": 0}, "on_each_pair's_order": {"agree": 3, "disagree": 0}, "mean_difference": 0.09, "mean_absolute_difference_as_percent_of_the_mean_size": 38.6, "mean_absolute_difference_in_changes_between_members_as_percent_of_their_mean_size": 38.1}}}, {"quantity": "the threshold at 0 K of dissociative ionisation, in eV", "methods_and_checks": ["A threshold is the least energy that an electron has to bring for the parts at rest, with no barrier or resonance calculated, and a negative one means that the step gives out energy. Single points in PySCF, in a triple-zeta basis with diffuse functions (quadruple zeta for CCSD(T)), on ωB97X-D3(BJ) structures, with a shared spin–orbit shift and, unless the value is vertical, zero-point energy. A member may never have been made. Each ion has the lowest form that any start reached. Other isomers weren't searched for, and may lie lower. The check that follows covers only the members that are marked as within it. On 16 measured thresholds of dissociative ionisation (of halomethanes, three hydrides and three carbonyls), ωB97M-V is off by a mean of 0.25 eV (2.1%), which passes the limit of 3% that was set beforehand, as do its trends."], "members": [{"member": "e⁻ + MoClI → MoCl⁺ + I + 2 e⁻", "note": "The spin–orbit shift, which is only rough for a transition metal's ions, is 0.32 eV for this value.", "ωB97M-V": 10.56, "PBE0-D3(BJ)": 10.8, "r²SCAN-D4": 10.99, "B2GP-PLYP-D3(BJ)": 10.79, "CCSD(T)": 10.77}, {"member": "e⁻ + MoOClI → MoOCl⁺ + I + 2 e⁻", "ωB97M-V": 11.25, "PBE0-D3(BJ)": 11.43, "r²SCAN-D4": 11.49, "B2GP-PLYP-D3(BJ)": 11.44, "CCSD(T)": 11.37}, {"member": "e⁻ + MoO2ClI → MoO2Cl⁺ + I + 2 e⁻", "ωB97M-V": 12.07, "PBE0-D3(BJ)": 12.25, "r²SCAN-D4": 12.25, "B2GP-PLYP-D3(BJ)": 12.22, "CCSD(T)": 12.14}], "agreement": {"margin": 0.05, "all methods": {"on_each_member's_sign": {"agree": 3, "disagree": 0}, "on_each_pair's_order": {"agree": 3, "disagree": 0}}, "PBE0-D3(BJ) against ωB97M-V": {"on_each_member's_sign": {"agree": 3, "disagree": 0}, "on_each_pair's_order": {"agree": 3, "disagree": 0}, "mean_difference": 0.2, "mean_absolute_difference_as_percent_of_the_mean_size": 1.8, "mean_absolute_difference_in_changes_between_members_as_percent_of_their_mean_size": 4.0}, "r²SCAN-D4 against ωB97M-V": {"on_each_member's_sign": {"agree": 3, "disagree": 0}, "on_each_pair's_order": {"agree": 3, "disagree": 0}, "mean_difference": 0.283, "mean_absolute_difference_as_percent_of_the_mean_size": 2.5, "mean_absolute_difference_in_changes_between_members_as_percent_of_their_mean_size": 16.6}, "B2GP-PLYP-D3(BJ) against ωB97M-V": {"on_each_member's_sign": {"agree": 3, "disagree": 0}, "on_each_pair's_order": {"agree": 3, "disagree": 0}, "mean_difference": 0.19, "mean_absolute_difference_as_percent_of_the_mean_size": 1.7, "mean_absolute_difference_in_changes_between_members_as_percent_of_their_mean_size": 5.3}, "CCSD(T) against ωB97M-V": {"on_each_member's_sign": {"agree": 3, "disagree": 0}, "on_each_pair's_order": {"agree": 3, "disagree": 0}, "mean_difference": 0.133, "mean_absolute_difference_as_percent_of_the_mean_size": 1.2, "mean_absolute_difference_in_changes_between_members_as_percent_of_their_mean_size": 9.3}}}, {"quantity": "the threshold at 0 K of dissociative attachment, with the electron on what remains, in eV", "methods_and_checks": ["A threshold is the least energy that an electron has to bring for the parts at rest, with no barrier or resonance calculated, and a negative one means that the step gives out energy. Single points in PySCF, in a triple-zeta basis with diffuse functions (quadruple zeta for CCSD(T)), on ωB97X-D3(BJ) structures, with a shared spin–orbit shift and, unless the value is vertical, zero-point energy. A member may never have been made. Each ion has the lowest form that any start reached. Other isomers weren't searched for, and may lie lower. Thresholds of attachment aren't checked against measurements."], "members": [{"member": "e⁻ + MoClI → MoCl⁻ + I", "note": "The quintet of MoCl⁻ lies too close to its septet to be sure of its spin.", "ωB97M-V": 1.44, "PBE0-D3(BJ)": 1.52, "r²SCAN-D4": 1.5, "B2GP-PLYP-D3(BJ)": 1.68, "CCSD(T)": 1.4}, {"member": "e⁻ + MoOClI → MoOCl⁻ + I", "note": "The methods disagree on the spin of MoOCl⁻: the quintet is lower in PBE0-D3(BJ) and r²SCAN-D4, by up to 0.12 eV. The relaxed MoOCl⁻ is taken as the triplet in every method.", "ωB97M-V": 1.46, "PBE0-D3(BJ)": 1.81, "r²SCAN-D4": 1.86, "B2GP-PLYP-D3(BJ)": 1.78, "CCSD(T)": 1.52}, {"member": "e⁻ + MoO2ClI → MoO2Cl⁻ + I", "note": "ωB97M-V is 0.37 eV from CCSD(T) for this value, so the main value is unsure. The singlet of MoO2Cl⁻ lies too close to its triplet to be sure of its spin.", "ωB97M-V": 0.07, "PBE0-D3(BJ)": 0.43, "r²SCAN-D4": 0.7, "B2GP-PLYP-D3(BJ)": 0.87, "CCSD(T)": 0.44}], "agreement": {"margin": 0.05, "all methods": {"on_each_member's_sign": {"agree": 3, "disagree": 0}, "on_each_pair's_order": {"agree": 2, "disagree": 0, "too_close_to_tell": 1}}, "PBE0-D3(BJ) against ωB97M-V": {"on_each_member's_sign": {"agree": 3, "disagree": 0}, "on_each_pair's_order": {"agree": 2, "disagree": 0, "too_close_to_tell": 1}, "mean_difference": 0.263, "mean_absolute_difference_as_percent_of_the_mean_size": 26.6, "mean_absolute_difference_in_changes_between_members_as_percent_of_their_mean_size": 20.1}, "r²SCAN-D4 against ωB97M-V": {"on_each_member's_sign": {"agree": 3, "disagree": 0}, "on_each_pair's_order": {"agree": 2, "disagree": 0, "too_close_to_tell": 1}, "mean_difference": 0.363, "mean_absolute_difference_as_percent_of_the_mean_size": 36.7, "mean_absolute_difference_in_changes_between_members_as_percent_of_their_mean_size": 41.0}, "B2GP-PLYP-D3(BJ) against ωB97M-V": {"on_each_member's_sign": {"agree": 3, "disagree": 0}, "on_each_pair's_order": {"agree": 2, "disagree": 0, "too_close_to_tell": 1}, "mean_difference": 0.453, "mean_absolute_difference_as_percent_of_the_mean_size": 45.8, "mean_absolute_difference_in_changes_between_members_as_percent_of_their_mean_size": 40.3}, "CCSD(T) against ωB97M-V": {"on_each_member's_sign": {"agree": 3, "disagree": 0}, "on_each_pair's_order": {"agree": 2, "disagree": 0, "too_close_to_tell": 1}, "mean_difference": 0.13, "mean_absolute_difference_as_percent_of_the_mean_size": 15.8, "mean_absolute_difference_in_changes_between_members_as_percent_of_their_mean_size": 29.5}}}]}